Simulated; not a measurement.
{"film": "silicon-rich hydrogenated amorphous silicon nitride (SiN:H) with 13% H", "guest": "Nb", "charge": "0", "method": "Plane-wave PAW DFT in our DFT code, at Γ, in fixed periodic cells with one added atom of the guest. Many starts were proposed by a learned potential, and r²SCAN found every structure here, with a cutoff of 330 eV, coarse grids and a held total spin. Energies are single points at those structures, with a free spin and the program's search for lower electronic states, in r²SCAN, r²SCAN+rVV10 and PBEsol at 570 eV, and in HSE06 and DD-PBE0 at 510 eV. (The cutoffs are smooth, and the program's warnings quote their upper ends, 10% higher.) Another method may prefer another site, spin or path than r²SCAN's. DD-PBE0 is PBE0 with 1/ε∞ of exact exchange, here 0.25. A full shell with a wide gap was tested for a magnetic state only in r²SCAN. There is no spin–orbit coupling, and no thermal or zero-point term. A cell's highest filled and lowest empty Kohn–Sham levels are given where they lie at the guest, shifted for its images, which can put them outside the gap.", "cells": "The film is modelled by 5 periodic cells, with no surface, which were chosen from 12 for a low energy and a wide gap. Each was built from chosen groups, with no dangling bond, by Wooten, Winer and Weaire's bond switching on our own rough springs, at a chosen 2.6 g/cm³, so its chemistry is assumed, and a deposited film has more defects. The learned potential PET-MAD-S 1.6 then relaxed each, with or without a brief anneal, and kept whichever of 50 or more local disturbances lowered it, and r²SCAN+rVV10 relaxed it to zero stress. This record uses 2 of them.", "check_against_measurements": "This film and charge haven't been checked. In the method's main check, which it missed, singly charged ions' barriers in SiO₂ and As₂Se₃ were about a quarter too low. Six looser comparisons were from 56% too low to 31% too high, and four disputed or doubtful measurements were missed by factors of 2 to 9.", "known_errors": "Cells' barriers scatter by a median 21% of their mean. A missed chain leaves a barrier too high, and a missed site too low. Searched twice as hard from another seed, 11 barriers under 2.8 eV moved by a mean of 7% (37% at worst). Higher ones are usually too high: 11 moved by a mean of 12% (39% at worst), mostly downwards. The RPA, at r²SCAN's structures, differed from 113 full shells' barriers by a mean of 4%, and VASP's r²SCAN from 14 barriers by 1%. In cells four times as large, 9 barriers at charge +1 moved by a mean of 1.4%, and 3 other saddles weren't found again. Real films have rarer and deeper traps, and other defects, than a few small cells do.", "film_alone": {"atoms_in_a_cell": {"Si": 52, "N": 56, "H": 16}, "density_g_per_cm3": 2.63, "r²SCAN_permittivity_at_Γ_as_a_median_of_three_cells": {"static": 7.06, "optical": 4.07}, "gap_at_Γ_eV": {"r²SCAN": 2.62, "r²SCAN+rVV10": 2.59, "PBEsol": 2.21, "HSE06": 3.29, "DD-PBE0": 4.03}, "flaws_summed_over_these_cells": {"Si with 3 bonds": 2}}, "definitions": "A cell's barrier is the highest top on the lowest chain of hops found that takes the guest from its lowest site to a site at least 10 Å away, and counts from the lowest site. The search, in r²SCAN, pulled the guest from the low sites in many directions, ran elastic bands between some of them, converged the saddles that mattered, and relaxed to both sides of each. The other methods were run only at the first site and r²SCAN's one or two highest tops, so they can miss their own highest. It's that atom's own barrier, with no field and no other defect. The charge is the whole cell's, and the barrier has no correction for its images. The film's strain energy is that of its atoms as they stand, with the guest taken away, over the untouched film. Its lasting change compares the last site with the first, each emptied and relaxed. Two of the film's atoms count as bonded up to 0.33 Å over their covalent radii's sum, unless both are Si, Ge, B or P and they share two or more N, O or C neighbours. A bond is listed as broken or made only if their distance also changes by over 0.5 Å, and a metal's contacts with metals, Si or Ge aren't listed.", "this_charge's_mean_energy_over_the_stablest_at_mid-gap_eV": {"r²SCAN": 0.0, "HSE06": 0.0}, "methods_spread_percent_of_r²SCAN's": 4, "methods_agree_on_the_cells'_order": true, "rates": {"about": "log₁₀ of the rate a second of such a move, from each method's mean barrier, with an assumed prefactor of 10¹³ a second, no field, and the film and the charge unchanged. An error of 0.2 eV is 1.5 powers of ten at 400 °C.", "100 °C": {"r²SCAN": -36.2, "r²SCAN+rVV10": -36.0, "PBEsol": -35.6, "HSE06": -37.4, "DD-PBE0": -37.8, "r²SCAN's_slowest_and_fastest_cells": [-46.2, -26.1]}, "400 °C": {"r²SCAN": -14.3, "r²SCAN+rVV10": -14.2, "PBEsol": -14.0, "HSE06": -14.9, "DD-PBE0": -15.2, "r²SCAN's_slowest_and_fastest_cells": [-19.8, -8.7]}}, "by_cell": {"cell 1": {"search": "7 paths that a learned potential proposed, 555 pulls (160 of them drawing together atoms of the film that had lost a bond) and 30 bands met 427 sites and 47 converged saddles, in 32,711 force calls, of which the last 6,871 gained little or nothing.", "r²SCAN": {"first_site": {"film's_bonds_changed": {"broken": {"Si–H": 1, "N–H": 1}, "made": {"Si–H": 1}}, "neighbours_Å": "H 1.75, H 1.76, H 2.06, N 2.07, H 2.15, N 2.82", "cell's_moment_μB": 1.0, "guest's_Hirshfeld_moment_μB": 0.71, "highest_filled_level": {"over_the_film's_valence_edge_eV": 0.73, "share_on_the_guest": 0.5}, "film's_strain_energy_eV": 6.91, "atoms_within_3.6_Å_of_the_guest_xyz": "H 0.80 -0.74 1.37; H 0.33 -0.87 -1.49; H -0.63 1.25 1.51; N 1.79 0.96 -0.40; H -1.33 -0.69 1.54; Si 0.68 -2.36 -0.26; H 0.48 0.81 -2.64; N -2.32 -1.20 -1.06; Si -1.04 -2.16 1.89; N -0.87 -3.04 0.45; Si 2.07 2.43 0.46; N -0.85 2.73 -1.76; Si -0.22 2.56 2.16; Si 3.11 0.48 -1.50; H 0.15 -2.31 2.72"}, "highest_top": {"distance_from_the_lowest_site_Å": 4.5, "film's_bonds_changed_since_then": {"broken": {"Si–N": 1, "Si–H": 1}, "made": {"Si–H": 2, "N–H": 1}}, "neighbours_Å": "H 1.93, H 1.94, N 1.96, N 2.26, H 2.36, Si 2.64", "cell's_moment_μB": 1.0, "guest's_Hirshfeld_moment_μB": 0.9, "highest_filled_level": {"over_the_film's_valence_edge_eV": 1.46, "share_on_the_guest": 0.16}, "lowest_empty_level": {"over_the_film's_valence_edge_eV": 2.24, "share_on_the_guest": 0.5}, "film's_strain_energy_eV": 6.2, "atoms_within_3.6_Å_of_the_guest_xyz": "H 0.24 0.74 1.76; H 1.84 0.42 0.45; N -1.27 1.49 -0.15; N 0.89 -1.97 0.66; H -1.62 -0.63 -1.59; H -2.18 1.30 -0.57; Si -2.05 -0.36 1.63; Si 2.72 0.52 -0.82; N 2.27 -1.00 -1.63; Si -0.72 -2.73 1.02; N -2.25 -1.93 0.81; Si 2.20 -2.26 -0.47; N 2.09 2.04 -1.34; Si -1.21 2.97 0.71; Si 2.22 -1.58 1.90; Si 0.92 0.46 3.39; N 2.44 -0.05 2.58"}, "hops": [{"top_eV": 1.85, "top_is": "the highest point of a pull or a band, as no saddle converged", "neighbours_at_the_top_Å": "H 1.82, H 2.02, H 2.26, N 2.44, N 2.54, Si 2.58", "next_site_eV": 0.06, "neighbours_there_Å": "H 1.78, H 1.87, H 1.98, H 2.05, N 2.15, N 2.60", "guest_moves_Å": 0.3, "film's_largest_move_Å": 2.2, "lesser_sites_passed": 2}, {"top_eV": 2.59, "neighbours_at_the_top_Å": "H 1.87, N 2.07, N 2.25, N 2.37, Si 2.56, N 2.57", "next_site_eV": 1.22, "neighbours_there_Å": "N 2.10, N 2.26, N 2.31, N 2.53, N 2.54, Si 2.55, Si 2.78", "guest_moves_Å": 3.5, "film's_largest_move_Å": 3.1, "lesser_sites_passed": 4}, {"top_eV": 2.26, "neighbours_at_the_top_Å": "N 2.26, N 2.30, N 2.37, N 2.43, Si 2.50, Si 3.04", "next_site_eV": 0.93, "neighbours_there_Å": "H 1.75, H 1.85, H 2.03, Si 2.39, N 2.40, N 2.54", "guest_moves_Å": 2.1, "film's_largest_move_Å": 2.2, "lesser_sites_passed": 3}, {"top_eV": 2.85, "neighbours_at_the_top_Å": "H 1.73, H 2.20, N 2.36, N 2.54, Si 2.59", "next_site_eV": 1.65, "neighbours_there_Å": "H 1.81, N 2.35, H 2.36, N 2.43, N 2.48, Si 2.53, Si 2.58, N 2.70", "guest_moves_Å": 2.4, "film's_largest_move_Å": 1.8, "lesser_sites_passed": 2}, {"top_eV": 2.9, "top_is": "the highest point of a pull or a band, as no saddle converged", "neighbours_at_the_top_Å": "H 1.93, H 1.94, N 1.96, N 2.26, H 2.36, Si 2.64", "next_site_eV": 0.84, "neighbours_there_Å": "H 1.83, H 1.90, N 2.31, Si 2.46, N 2.49, N 2.52, Si 2.57, Si 2.66", "guest_moves_Å": 4.8, "film's_largest_move_Å": 2.0, "lesser_sites_passed": 6}, {"top_eV": 2.56, "neighbours_at_the_top_Å": "H 1.73, H 1.78, H 2.03, N 2.31, Si 2.54, Si 2.61, N 2.79, N 2.93", "next_site_eV": 1.36, "neighbours_there_Å": "H 1.75, N 1.90, H 1.93, N 2.61, Si 2.61", "guest_moves_Å": 3.0, "film's_largest_move_Å": 2.3, "lesser_sites_passed": 6}], "film's_bonds_changed_at_the_end": {"broken": {"Si–N": 1, "Si–H": 1}, "made": {"Si–H": 1, "N–H": 1}}, "lasting_change_in_the_film_eV": -4.06}}, "cell 2": {"search": "7 paths that a learned potential proposed, 1379 pulls (606 of them drawing together atoms of the film that had lost a bond) and 23 bands met 691 sites and 96 converged saddles, in 63,364 force calls, of which the last 14,688 gained little or nothing.", "r²SCAN": {"lowest_site": {"film's_bonds_changed": {"broken": {"Si–H": 2, "Si–N": 1}, "made": {"Si–H": 1}}, "neighbours_Å": "H 1.78, N 2.07, N 2.32, N 2.37, Si 2.54, Si 2.70", "cell's_moment_μB": 1.0, "guest's_Hirshfeld_moment_μB": 0.74, "highest_filled_level": {"over_the_film's_valence_edge_eV": 0.56, "share_on_the_guest": 0.56}, "lowest_empty_level": {"over_the_film's_valence_edge_eV": 2.08, "share_on_the_guest": 0.52}, "film's_strain_energy_eV": 6.39, "atoms_within_3.6_Å_of_the_guest_xyz": "H 0.51 1.59 0.59; N -0.82 0.52 -1.83; N 0.02 -0.38 2.29; N 0.45 -2.16 -0.86; Si -2.16 0.97 0.93; Si 2.66 -0.02 0.45; H 0.29 0.56 2.63; Si 1.49 -1.36 2.20; Si 1.83 -1.71 -1.87; N -3.14 0.37 -0.41; Si 0.90 -2.98 0.72; Si -2.53 0.91 -1.97; H -1.61 -1.63 -2.43; N 3.08 -0.93 -0.99; Si -0.14 0.39 -3.39; N 1.33 -0.56 -3.11; Si -0.78 -2.75 -2.02; N -2.70 0.01 2.29; Si -1.47 -0.71 3.18"}, "highest_top": {"distance_from_the_lowest_site_Å": 7.8, "film's_bonds_changed_since_then": {"broken": {"Si–Si": 1, "Si–N": 3, "Si–H": 1}, "made": {"Si–H": 2, "Si–Si": 1, "Si–N": 1}}, "neighbours_Å": "N 2.08, N 2.48, Si 2.51, N 2.53, N 2.73, Si 2.77, N 2.93, Si 3.03", "cell's_moment_μB": 1.0, "guest's_Hirshfeld_moment_μB": 1.25, "highest_filled_level": {"over_the_film's_valence_edge_eV": 0.56, "share_on_the_guest": 0.4}, "film's_strain_energy_eV": 8.57, "atoms_within_3.6_Å_of_the_guest_xyz": "N 1.63 -0.05 -1.29; N 0.52 2.03 1.32; Si -1.06 -0.69 -2.16; N 1.52 -2.01 0.23; N -1.01 2.28 -1.11; Si -2.01 -1.88 0.30; N -1.18 -0.09 2.68; Si 0.42 2.94 -0.11; Si -0.22 -1.58 2.57; Si 2.04 -1.43 1.79; Si 2.36 -1.55 -1.22; H 1.03 -2.90 0.21; Si 1.96 1.36 -2.08; N -1.04 -2.71 1.54; N 2.96 -0.08 1.53; H -3.18 0.80 -0.81; Si -2.76 0.32 2.04; Si -2.71 2.10 -0.38; N -2.61 1.89 1.32; N 1.80 2.82 -1.15"}, "hops": [{"top_eV": 3.35, "neighbours_at_the_top_Å": "H 1.65, H 2.09, N 2.10, N 2.28, N 2.46, N 2.91, Si 3.06", "next_site_eV": 1.19, "neighbours_there_Å": "H 1.76, H 1.93, N 2.11, N 2.20, N 2.26", "guest_moves_Å": 0.2, "film's_largest_move_Å": 4.7}, {"top_eV": 4.25, "neighbours_at_the_top_Å": "H 1.74, N 2.20, N 2.25, Si 2.42, N 2.78, N 2.81", "next_site_eV": 1.08, "neighbours_there_Å": "N 2.02, H 2.09, N 2.18, N 2.41, N 2.53, N 2.73, Si 2.73", "guest_moves_Å": 7.3, "film's_largest_move_Å": 2.3, "lesser_sites_passed": 16}, {"top_eV": 4.14, "neighbours_at_the_top_Å": "N 2.06, H 2.11, N 2.33, Si 2.35, N 2.39, Si 2.47, N 2.68", "next_site_eV": 0.2, "neighbours_there_Å": "H 1.75, N 2.17, N 2.19, N 2.31, Si 2.43, Si 2.64, Si 3.16", "guest_moves_Å": 3.8, "film's_largest_move_Å": 3.2, "lesser_sites_passed": 9}, {"top_eV": 4.39, "neighbours_at_the_top_Å": "N 2.08, N 2.48, Si 2.51, N 2.53, N 2.73, Si 2.77, N 2.93, Si 3.03", "next_site_eV": 0.41, "neighbours_there_Å": "H 1.80, N 1.96, N 2.07, Si 2.52", "guest_moves_Å": 4.4, "film's_largest_move_Å": 3.2, "lesser_sites_passed": 10}, {"top_eV": 3.33, "neighbours_at_the_top_Å": "N 2.02, N 2.07, H 2.27, N 2.31, Si 2.44, N 2.56", "next_site_eV": 0.22, "neighbours_there_Å": "N 2.06, N 2.10, H 2.25, Si 2.45, Si 2.52", "guest_moves_Å": 0.5, "film's_largest_move_Å": 5.1, "lesser_sites_passed": 6}, {"top_eV": 3.84, "neighbours_at_the_top_Å": "N 1.93, Si 2.32, H 2.49, Si 2.53, Si 2.55", "next_site_eV": 2.41, "neighbours_there_Å": "H 1.90, H 2.08, N 2.11, H 2.41, Si 2.54, Si 2.54, Si 2.85", "guest_moves_Å": 4.0, "film's_largest_move_Å": 4.4, "lesser_sites_passed": 13}], "film's_bonds_changed_at_the_end": {"broken": {"Si–N": 2, "Si–Si": 1, "Si–H": 3}, "made": {"Si–Si": 3, "Si–H": 3, "Si–N": 2, "N–H": 1}}, "lasting_change_in_the_film_eV": 2.19}}}, "doubts": ["Some of these results are doubtful; see the notes after them."], "notes_on_the_results": {"doubts": ["The highest top in cell 1 is the highest point of a pull or a band, as no saddle converged, so it's rough.", "At the highest top in cell 2, in r²SCAN, r²SCAN+rVV10 and HSE06, a hole lies in the film, or in a new bond between its anions.", "In cell 2 the guest leaves the film damaged, so a lower way probably exists, which may be a collective one.", "In the single step over the highest top in cell 2, one of the film's atoms moves 1.3 Å, and the guest only 0.3 Å. That may be what frees the guest, or a lower chain may avoid it."]}, "run_times": ["further relaxations at one charge, in r²SCAN at the searches' cutoff, in our DFT code, 2 runs (125 atoms): 164 to 179 s each on one H100.", "a stretch of the search for hops, in r²SCAN at the searches' cutoff, in our DFT code, 8 runs (125 atoms): 827 to 4,283 s each on one H100.", "searches for saddles and their ends with a learned potential, and not DFT, 4 runs (125 atoms): 558 to 834 s each on one shared H100.", "saddles from proposed paths, in r²SCAN at the searches' cutoff, in our DFT code, 2 runs (125 atoms): 459 to 559 s each on one H100.", "bands that could complete a lower chain, in r²SCAN at the searches' cutoff, in our DFT code (125 atoms): 104 s on one H100.", "single points in r²SCAN, with the search for lower states, in our DFT code, 8 runs (124 to 125 atoms): 133 to 703 s each on 8 vCPUs (AMD EPYC 9755).", "single points in r²SCAN, then r²SCAN+rVV10, then PBEsol, with the search for lower states, in our DFT code, 6 runs (125 atoms): 157 to 306 s each on 8 vCPUs (AMD EPYC 9755).", "single points in HSE06, then DD-PBE0, with the search for lower states, in our DFT code, 6 runs (125 atoms): 24 to 42 s each on one H100.", "relaxations of the film with the guest taken out, in r²SCAN at the searches' cutoff, in our DFT code, 2 runs (124 atoms): 354 to 362 s each on 4 vCPUs (AMD EPYC 9755)."]}